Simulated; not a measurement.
{"formula": "CsYBe2F8", "space_group": "R32", "property": "Bader charges", "method": {"name": "r²SCAN, with Bader's analysis of the density", "program": "our DFT code", "known_error": "In our tests on over 100 crystals, our DFT code's and VASP's mean charges of an element differed by 0.01 e in the median, and by about 0.3 e at most, in perchlorates, where our DFT code's match a calculation with all the electrons."}, "notes": ["A Bader charge is not an oxidation state: in a salt it's usually smaller, and in an alloy it also counts how the atoms share the space.", "Our own script averages the atoms' charges, and gives any maximum of the density on a bond between two like atoms of a non-metal or metalloid to those atoms.", "The remaining notes are on the crystal's structure and ground state.", "The gap of a halide in r²SCAN is typically 25 to 35% too narrow, by our tests."], "structure": {"cell": {"a": 5.002, "c": 26.777}, "sites": [["Cs", "3a", 0, 0, 0], ["Y", "3b", 0, 0, 0.5], ["Be", "6c", 0, 0, 0.2405], ["F", "6c", 0, 0, 0.2958], ["F", "18f", 0.032, 0.3887, 0.8843]], "relaxed_in": "r²SCAN", "starting_structure": "a calculated one from the Alexandria database"}, "values": {"mean_charges_e": {"Cs": 0.95, "Y": 2.43, "Be": 1.78, "F": -0.87}, "mean_basin_volumes_Å3": {"Cs": 37.1, "Y": 12.9, "Be": 1.3, "F": 16.8}}, "ground_state": {"method": "r²SCAN", "program": "our DFT code", "energy_above_hull_meV_per_atom": 55, "magnetic_order": "none"}, "notes_on_the_results": {"notes": ["The basins leave out 3% of the cell, where the density is under 0.001 electrons per bohr³."]}, "run_times": {"this_property": ["Our DFT code, r²SCAN single point with Bader charges (12 atoms, 242 k-points): 32 s on 4 vCPUs (Intel Xeon)."]}}